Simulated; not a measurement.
{"step": "MoO(OH)F2* → MoOF2* + OH*", "face": "Mo(110)", "about": "Part of a network of reactions for the thermal atomic layer deposition of Mo on itself. The slab was cut from the crystal at rev-vdW-DF2's lattice (a = 3.149 Å), and is 6.7 Å thick, with its lowest 50% of atoms held. In rev-vdW-DF2's tests of this slab with Cl, CO and an adatom, a finer k-mesh than the energies' moved an energy of adsorption by up to 0.03 eV (1.5%), a wider cell (where the site was the same) by 0.02 eV (0.8%), and more held layers by 0.02 eV (0.9%), where the percentages are of those energies' mean size. ", "method": "Plane-wave PAW DFT in our DFT code. rev-vdW-DF2 made the structures and vibrations, from starts that learned potentials proposed, and r²SCAN+rVV10, optB88-vdW and RPBE are single points on those structures. optB88-vdW is close kin to rev-vdW-DF2, so their agreement shows little, and RPBE has no dispersion, so it binds large fragments too weakly. A star marks what is adsorbed. Each fragment is alone in its cell on a clean face, where a film that grows is crowded and rough. Energies are electronic, with no zero-point energy unless they say so. The slab is Mo64, with its lowest 32 atoms held, in a cell of 1.12 nm² by 22.5 Å, with a dipole correction. Its k-mesh is 2×2 shifted for structures and 3×3 for energies, which are extrapolated from a Gaussian smearing of 0.2 eV. Each energy had a search for lower electronic states. rev-vdW-DF2's also tested for a magnet, and the other methods have spin only where it found one. Wavenumbers are with the slab held still, so by the reduced mass the stretch of a bond to one of its atoms is too low, by up to about half where that atom is much the lighter. Reactants and products are each at their lowest found, and apart, from runs that aren't among those timed here. Atoms count as bonded within 1.22 times the sum of their covalent radii plus 0.1 Å, and hollows of different stacking aren't told apart.", "search": "The learned potential PET-MAD began 18 scans and 40 guesses with the bonds half made, and refined the lowest, which it also tried at 24 other places. Another learned potential climbed from 32 copies of the lowest tops. DFT tried 4 of the lowest paths, and a lower one may exist. Moves between sites and conformers are taken to be faster than the step. One calculator jumped between all these structures, which is the likely cause of any warning on its trajectory's energy.", "known_errors": ["Against 15 barriers of small molecules on Ru, Rh, Ir and NiAl, derived from measurements (three are those of functionals that match molecular beams, one of them RPBE), the mean absolute error was 0.41 eV (46% of the mean size) in rev-vdW-DF2, 0.50 (55%) in r²SCAN+rVV10, 0.35 (39%) in optB88-vdW and 0.16 (18%) in RPBE. On average rev-vdW-DF2 put the 7 from the gas 0.56 eV (77%) too low, the 5 splittings on the surface 0.29 eV (31%) too low and the 3 recombinations 0.28 eV (22%) too high. In rev-vdW-DF2, 29 differences between them of over 0.2 eV (0.87 on average) were 58% off, and 86% had the right sign. So rev-vdW-DF2 missed our pass mark (0.2 eV and 25%, with differences under 50% off and 85% right in sign). RPBE met it. Trends between faces are barely tested. No measured case had a halogen, a precursor or a large ligand, or was on Mo or a silicide.", "In all 26 whole reactions that were checked against tabulated enthalpies (of metal halides, carbonyls and RuO₄), all four methods put the way from the gaseous precursor to the film too far uphill, by a mean 1.6 to 1.9 eV a molecule (47% to 57% of the mean size). Their spread doesn't show this error, and how it's shared among the steps is unknown.", "A random 162 steps were searched again on PET-MAD alone, about three times as hard and from another seed. In rev-vdW-DF2 its top was over 0.1 eV lower (about 14% of a typical barrier) in 24, and that much higher in 11. Only 10 of the lower ones were converged saddles that lead to the products, and those were at most 0.5 eV lower.", "As a test of the program alone, VASP made r²SCAN+rVV10 single points on the same structures for 1099 steps of smaller fragments without spin. Its barriers differed from our DFT code's by a mean 0.004 eV (0.6% of their mean size), and by at most 0.03."], "outcome": "The top is a saddle that was converged on DFT's forces, with a negative curvature along its mode. DFT relaxations from its two sides gave the structures before and after it. Those could stop at 0.05 eV/Å, so either may be a shelf and no true minimum.", "top_above_the_reactants_eV": {"rev-vdW-DF2": 0.43, "r²SCAN+rVV10": 0.35, "optB88-vdW": 0.42, "RPBE": 0.53, "range": "0.18 eV, 42% of their mean size (0.08 eV without RPBE)"}, "reaction_energy_eV": {"rev-vdW-DF2": -0.26, "r²SCAN+rVV10": -0.32, "optB88-vdW": -0.25, "RPBE": -0.24, "range": "0.08 eV, 30% of their mean size (0.07 eV without RPBE)", "signs": "agree"}, "rates": {"about": "By transition-state theory, at kT/h over the highest in free energy of the top and the two sides, with no tunnelling, diffusion or count of equivalent paths. Where two fragments meet, a constant is per site, and is to be multiplied by both coverages. The adsorbate's atoms vibrate harmonically on a rigid slab, with imaginary modes and those under 50 cm⁻¹ raised to that, which understates the entropy of what is loosely bound.", "°C": [200, 300, 400], "forward": {"rev-vdW-DF2_zero_point_change_to_the_top_eV": -0.05, "rev-vdW-DF2_prefactor_over_the_top_at_300_°C_per_s": "1.4e+13", "log10_rate_constant_per_s": {"rev-vdW-DF2": [9.1, 9.9, 10.4], "r²SCAN+rVV10": [9.9, 10.5, 11.0], "optB88-vdW": [9.1, 9.9, 10.4], "RPBE": [8.1, 9.0, 9.7], "range": [1.8, 1.5, 1.3], "range_without_RPBE": [0.8, 0.6, 0.6]}}, "backward": {"rev-vdW-DF2_zero_point_change_to_the_top_eV": -0.02, "rev-vdW-DF2_prefactor_over_the_top_at_300_°C_per_s": "4.4e+12", "log10_rate_constant_per_s": {"rev-vdW-DF2": [5.5, 6.8, 7.7], "r²SCAN+rVV10": [5.7, 6.9, 7.8], "optB88-vdW": [5.6, 6.9, 7.8], "RPBE": [4.7, 6.1, 7.1], "range": [1.0, 0.8, 0.7], "range_without_RPBE": [0.2, 0.1, 0.1]}}}, "in_rev-vdW-DF2": {"apart": {"MoO(OH)F2*": "Mo to 4 Mo; F to 1 Mo; O to 1 Mo; O to 3 Mo", "MoOF2*": "Mo to 4 Mo; F to 1 Mo; O to 3 Mo", "OH*": "O to 3 Mo"}, "along_the_path": {"before": {"eV_against_the_top_on_the_structures_mesh": -0.02, "parting_Mo1–O4_Å": 2.35, "bonded": "Mo to 4 Mo; F to 2 Mo; O to 2 Mo; O to 3 Mo"}, "top": {"eV_against_the_top_on_the_structures_mesh": 0.0, "parting_Mo1–O4_Å": 2.66, "bonded": "Mo to 3 Mo; F to 2 Mo; O to 3 Mo (×2)"}, "after": {"eV_against_the_top_on_the_structures_mesh": -0.11, "parting_Mo1–O4_Å": 3.28, "bonded": "Mo to 4 Mo; F to 1 Mo; O to 3 Mo (×2)"}}, "at_the_top": {"bonds_to_the_slab_Å": {"Mo1–Mo(s)": [2.4, 2.62, 2.87], "F2–Mo(s)": [2.39, 2.44], "O4–Mo(s)": [2.21, 2.24, 2.38], "O6–Mo(s)": [2.07, 2.12, 2.23]}, "own_bonds_Å": {"Mo1–F2": 2.07, "Mo1–F3": 1.9, "O4–H5": 0.98, "Mo1–O6": 2.1}, "bader_charge_e": -1.88, "bader_charges_e": {"Mo1": 1.22, "F2": -0.71, "F3": -0.65, "O4": -1.21, "H5": 0.58, "O6": -1.11}, "work_function_eV": {"clean": 4.84, "with_it": 4.84}, "d_band_centre_of_the_bonded_atoms_when_clean_eV": -0.21, "largest_move_of_a_slab_atom_Å": 0.18, "wavenumbers_cm-1": "64 75 103 114 146 161 180 214 240 355 369 375 411 459 563 611 650 3564", "structure_Å": "Mo1 0.00 0.00 1.98; F2 -2.07 0.03 2.05; F3 0.72 0.96 3.46; O4 2.62 -0.27 1.61; H5 2.95 -0.29 2.53; O6 -0.39 -1.97 1.38; Mo(s) -1.73 -1.18 0.02; Mo(s) 1.16 -1.37 0.07; Mo(s) 0.15 1.36 0.01; Mo(s) -2.63 1.36 0.08; Mo(s) 3.83 -1.28 0.06; Mo(s) 2.87 1.34 0.08; Mo(s) -0.69 -3.76 0.08"}}, "doubts": ["Some of these results are doubtful; see the notes after them."], "notes_on_the_results": {"doubts": ["On a rigid slab the saddle has no imaginary mode, so its lowest one is left out of the rates."]}, "run_times": ["a search for a fragment's poses with the learned potential PET-MAD (70 atoms): 404 s on 16 vCPUs (AMD EPYC).", "a search for a step's saddles with the learned potential PET-MAD (70 atoms): 651 s on 16 vCPUs (AMD EPYC).", "rev-vdW-DF2 search for a saddle and its ends in our DFT code, with the learned potential PET-MAD choosing the steps, 2 runs (70 atoms): 885 to 1,809 s each on 16 vCPUs (AMD EPYC).", "rev-vdW-DF2 relaxation of a slab in our DFT code (64 atoms): 29 s on 16 vCPUs (AMD EPYC).", "rev-vdW-DF2 single point on a slab in our DFT code, with a search for lower electronic states, 3 runs (64 to 70 atoms): 19 to 458 s each on 16 vCPUs (AMD EPYC).", "r²SCAN+rVV10 single point on a slab in our DFT code, with a search for lower electronic states, 2 runs (64 to 70 atoms): 123 to 296 s each on 16 vCPUs (AMD EPYC).", "optB88-vdW single point on a slab in our DFT code, with a search for lower electronic states, 2 runs (64 to 70 atoms): 37 to 47 s each on 16 vCPUs (AMD EPYC).", "RPBE single point on a slab in our DFT code, with a search for lower electronic states, 2 runs (64 to 70 atoms): 32 to 60 s each on 16 vCPUs (AMD EPYC).", "searches for saddles and their ends with a learned potential, and not DFT (70 atoms): 17 s on one shared H100.", "rev-vdW-DF2 force constants of an adsorbate by finite differences in our DFT code (70 atoms): 521 s on 16 vCPUs (AMD EPYC)."]}